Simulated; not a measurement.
{"formula": "CaSiO3", "space_group": "P2_1/m", "property": "large polarons", "method": {"name": "r²SCAN, by Fröhlich's model and Feynman's solution of it, from the band masses, the Born charges and the vibrations at Γ", "program": "dft", "known_error": "In our tests on six simple semiconductors and halides, the electrons' coupling lay within 20% of the value that follows from measurements in five (listed by Devreese, arXiv:cond-mat/0004497) and was half of it in CuCl (whose measured phonon we took from memory), and holes, edges of d or f bands and compounds of Pb, Bi or Po weren't tested."}, "notes": ["Masses are in electron masses, at the polar phonons' energy from each band edge, and α is the Fröhlich coupling. The model leaves out short-range forces, which can trap a carrier whatever its α.", "Here k is in the reciprocal vectors of the cell that is given.", "The remaining notes are on the crystal's structure and ground state.", "The gap in r²SCAN is typically 20 to 30% too narrow, by our tests."], "caution": "Some of these results are doubtful; see the notes after them.", "structure": {"cell": {"a": 7.03, "b": 6.972, "c": 8.078, "beta": 97.02}, "sites": [["Ca", "2e", 0.0098, 0.25, 0.0105], ["Ca", "2e", 0.0943, 0.25, 0.6248], ["Ca", "2e", 0.6379, 0.25, 0.2958], ["Si", "2e", 0.5165, 0.25, 0.8616], ["Si", "4f", 0.2452, 0.0185, 0.3263], ["O", "2e", 0.2929, 0.25, 0.8767], ["O", "2e", 0.2988, 0.25, 0.3376], ["O", "2e", 0.6715, 0.25, 0.0242], ["O", "4f", 0.059, 0.517, 0.1944], ["O", "4f", 0.2051, 0.5462, 0.5085], ["O", "4f", 0.4414, 0.5634, 0.2611]], "relaxed_in": "r²SCAN", "starting_structure": "a calculated one from the Open Quantum Materials Database"}, "values": {"electron_frohlich_coupling": 2.5, "electron_polaron_binding_meV": 168, "electron_polaron_mass_m_e": 0.82, "hole_frohlich_coupling": 8.74, "hole_polaron_binding_meV": null, "hole_polaron_mass_m_e": null, "mean_longitudinal_polar_phonon_meV": 65}, "ground_state": {"method": "r²SCAN", "program": "dft", "energy_above_hull_meV_per_atom": 56, "magnetic_order": "none"}, "notes_on_the_results": {"notes": ["ε∞ is 2.75 and ε₀ is 7.87, and 1/ε∞ − 1/ε₀, as a mean over directions, is 0.236. The longitudinal polar modes that screen most lie between 31 and 137 meV. One mean stands for them only roughly.", "Electrons, at Γ: the conductivity mass is 0.49, and α uses ⟨√m⟩² = 0.50. Summed over the polar modes, α is 2.50, and with a mean phonon of 65 meV the length √(ħ/2mω) is 10.9 Å. The polaron is bound by 168 meV, and its mass is 0.82.", "Holes, at the zone-boundary point k = (0.5, 0, 0): the conductivity mass is 4.8, and α uses ⟨√m⟩² = 6.3. Summed over the polar modes, α is 8.74, and with a mean phonon of 66 meV the length √(ħ/2mω) is 3.0 Å. The polaron is bound by 723 meV, and its mass is 1200. With the band's anisotropy, the coupling is taken to add to the polaron's mass as α = 11.79 would in a round band. By direction and band, the masses run from about 2.7 to 62 or more, so one mass stands for them only roughly. The polaron's binding and mass count as no value, since so strongly coupled a carrier may well trap itself and hop, which a large polaron's model doesn't describe.", "The remaining notes are on the crystal's structure and ground state.", "The crystal's relaxation began in space group P-1 with 30 atoms in the primitive cell, and ended within 0.03 Å of the higher symmetry of space group P2_1/m.", "The crystal lies 56 meV per atom above another structure of this formula, a measured one (COD 9005777) in space group P-1."]}, "run_times": {"this_property": ["r²SCAN DFPT Γ-point phonons, permittivity and Born charges with their ground state (30 atoms, 30 k-points, further k-points of its own for the field's response): 2.0 min on 16 vCPUs (Intel Xeon).", "r²SCAN single point with band energies, 2 runs (30 atoms, 30 k-points, bands at 189 k-points): 58 to 63 s each on 16 vCPUs (Intel Xeon).", "Together these used 64 vCPU-minutes."]}}